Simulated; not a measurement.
{"series": "A molecule breaks one of a surface atom's bonds (the proton's relay: none; the surface: amorphous SiO₂ with 4.1 OH per nm²; the site: 2; the bond: to OH; the atom's end groups: (OH)₂; the atom's bonds to the solid: 2)", "what_changes": "the etchant", "about": "These values are gathered from the members' own records, and the series may have further members that aren't given here. A pair of members is compared in the methods that have both. The methods disagree on it if two put it in opposite orders, each by more than any stated margin, and it's otherwise too close to tell if one is within that margin. Signs are counted likewise. A percentage is null where the mean size is within the margin. Agreement between methods doesn't show that they're right.", "quantities": [{"quantity": "the barrier from the lowest earlier minimum on the surface to the saddle, in eV", "methods_and_checks": ["Plane-wave PAW DFT on slabs in the DFT code, with no zero-point terms. A learned potential proposed the structures, r²SCAN+rVV10 converged them, and any other method is a single point on those. Where 17 saddles from the same search were set against experiments, mostly for small molecules on silicon and metals, r²SCAN+rVV10's energy from the gas was off by 0.38 eV on average (70% of their mean size), and too low in 16. Against seven measured activation energies of eliminations from silanes, halodisilanes and germanes in the gas, r²SCAN+rVV10 with zero-point terms was off by 0.18 eV on average (8%), and missed our mark on the changes between like reactions (0.28 eV off, or about 100% of their mean size). On those molecules ωB97M-V (7%) and CCSD(T) (5%) met our marks. The highest step of one atom's removal didn't predict the measured activation energies of eight whole etches of Si and SiO₂, and missed our mark. Three of those, all by halogens or their atoms, had a stage for which no path to a stable product was found, and the other five were off by 0.8 eV on average (about 80%). RPBE has no dispersion term, so can put a state that dispersion binds, as it does a large adsorbed molecule, far too high. The methods' agreement is therefore also counted without it. A value “on a cluster” is a hybrid's on the slab, corrected to the named method on a cluster that is cut from it, and so isn't independent of that hybrid's."], "members": [{"member": "HCl", "note": "Its own record lists a doubt.", "r²SCAN+rVV10": 1.04, "CCSD(T) on a cluster": 1.07, "HSE06-D3(BJ)": 1.11, "rev-vdW-DF2": 1.12, "RPBE": 1.31, "ωB97M-V": 0.97}, {"member": "HF", "note": "Its own record lists a doubt.", "r²SCAN+rVV10": 0.99, "CCSD(T) on a cluster": 1.17, "HSE06-D3(BJ)": 1.11, "rev-vdW-DF2": 0.99, "RPBE": 1.12, "ωB97M-V": 1.05}], "agreement": {"margin": 0.03, "all methods but CCSD(T) on a cluster and RPBE": {"on_each_member's_sign": {"agree": 2, "disagree": 0}, "on_each_pair's_order": {"agree": 0, "disagree": 1}}, "all methods": {"on_each_member's_sign": {"agree": 2, "disagree": 0}, "on_each_pair's_order": {"agree": 0, "disagree": 1}}, "HSE06-D3(BJ) against r²SCAN+rVV10": {"on_each_member's_sign": {"agree": 2, "disagree": 0}, "on_each_pair's_order": {"agree": 0, "disagree": 0, "too_close_to_tell": 1}, "mean_difference": 0.095, "mean_absolute_difference_as_percent_of_the_mean_size": 9.4, "mean_absolute_difference_in_changes_between_members_as_percent_of_their_mean_size": 100.0}, "rev-vdW-DF2 against r²SCAN+rVV10": {"on_each_member's_sign": {"agree": 2, "disagree": 0}, "on_each_pair's_order": {"agree": 1, "disagree": 0}, "mean_difference": 0.04, "mean_absolute_difference_as_percent_of_the_mean_size": 3.9, "mean_absolute_difference_in_changes_between_members_as_percent_of_their_mean_size": 160.0}, "ωB97M-V against r²SCAN+rVV10": {"on_each_member's_sign": {"agree": 2, "disagree": 0}, "on_each_pair's_order": {"agree": 0, "disagree": 1}, "mean_difference": -0.005, "mean_absolute_difference_as_percent_of_the_mean_size": 6.4, "mean_absolute_difference_in_changes_between_members_as_percent_of_their_mean_size": 260.0}, "CCSD(T) on a cluster against r²SCAN+rVV10": {"on_each_member's_sign": {"agree": 2, "disagree": 0}, "on_each_pair's_order": {"agree": 0, "disagree": 1}, "mean_difference": 0.105, "mean_absolute_difference_as_percent_of_the_mean_size": 10.3, "mean_absolute_difference_in_changes_between_members_as_percent_of_their_mean_size": 300.0}, "RPBE against r²SCAN+rVV10": {"on_each_member's_sign": {"agree": 2, "disagree": 0}, "on_each_pair's_order": {"agree": 1, "disagree": 0}, "mean_difference": 0.2, "mean_absolute_difference_as_percent_of_the_mean_size": 19.7, "mean_absolute_difference_in_changes_between_members_as_percent_of_their_mean_size": 280.0}}}, {"quantity": "the largest rise on the whole way from the reactants to the products, any desorption included, in eV", "methods_and_checks": ["Plane-wave PAW DFT on slabs in the DFT code, with no zero-point terms. A learned potential proposed the structures, r²SCAN+rVV10 converged them, and any other method is a single point on those. Where 17 saddles from the same search were set against experiments, mostly for small molecules on silicon and metals, r²SCAN+rVV10's energy from the gas was off by 0.38 eV on average (70% of their mean size), and too low in 16. Against seven measured activation energies of eliminations from silanes, halodisilanes and germanes in the gas, r²SCAN+rVV10 with zero-point terms was off by 0.18 eV on average (8%), and missed our mark on the changes between like reactions (0.28 eV off, or about 100% of their mean size). On those molecules ωB97M-V (7%) and CCSD(T) (5%) met our marks. The highest step of one atom's removal didn't predict the measured activation energies of eight whole etches of Si and SiO₂, and missed our mark. Three of those, all by halogens or their atoms, had a stage for which no path to a stable product was found, and the other five were off by 0.8 eV on average (about 80%). RPBE has no dispersion term, so can put a state that dispersion binds, as it does a large adsorbed molecule, far too high. The methods' agreement is therefore also counted without it. A value “on a cluster” is a hybrid's on the slab, corrected to the named method on a cluster that is cut from it, and so isn't independent of that hybrid's."], "members": [{"member": "HCl", "note": "Its own record lists a doubt.", "r²SCAN+rVV10": 1.04, "CCSD(T) on a cluster": 1.07, "HSE06-D3(BJ)": 1.11, "rev-vdW-DF2": 1.12, "RPBE": 1.31, "ωB97M-V": 0.97}, {"member": "HF", "note": "Its own record lists a doubt.", "r²SCAN+rVV10": 0.99, "CCSD(T) on a cluster": 1.17, "HSE06-D3(BJ)": 1.11, "rev-vdW-DF2": 0.99, "RPBE": 1.12, "ωB97M-V": 1.05}], "agreement": {"margin": 0.03, "all methods but CCSD(T) on a cluster and RPBE": {"on_each_member's_sign": {"agree": 2, "disagree": 0}, "on_each_pair's_order": {"agree": 0, "disagree": 1}}, "all methods": {"on_each_member's_sign": {"agree": 2, "disagree": 0}, "on_each_pair's_order": {"agree": 0, "disagree": 1}}, "HSE06-D3(BJ) against r²SCAN+rVV10": {"on_each_member's_sign": {"agree": 2, "disagree": 0}, "on_each_pair's_order": {"agree": 0, "disagree": 0, "too_close_to_tell": 1}, "mean_difference": 0.095, "mean_absolute_difference_as_percent_of_the_mean_size": 9.4, "mean_absolute_difference_in_changes_between_members_as_percent_of_their_mean_size": 100.0}, "rev-vdW-DF2 against r²SCAN+rVV10": {"on_each_member's_sign": {"agree": 2, "disagree": 0}, "on_each_pair's_order": {"agree": 1, "disagree": 0}, "mean_difference": 0.04, "mean_absolute_difference_as_percent_of_the_mean_size": 3.9, "mean_absolute_difference_in_changes_between_members_as_percent_of_their_mean_size": 160.0}, "ωB97M-V against r²SCAN+rVV10": {"on_each_member's_sign": {"agree": 2, "disagree": 0}, "on_each_pair's_order": {"agree": 0, "disagree": 1}, "mean_difference": -0.005, "mean_absolute_difference_as_percent_of_the_mean_size": 6.4, "mean_absolute_difference_in_changes_between_members_as_percent_of_their_mean_size": 260.0}, "CCSD(T) on a cluster against r²SCAN+rVV10": {"on_each_member's_sign": {"agree": 2, "disagree": 0}, "on_each_pair's_order": {"agree": 0, "disagree": 1}, "mean_difference": 0.105, "mean_absolute_difference_as_percent_of_the_mean_size": 10.3, "mean_absolute_difference_in_changes_between_members_as_percent_of_their_mean_size": 300.0}, "RPBE against r²SCAN+rVV10": {"on_each_member's_sign": {"agree": 2, "disagree": 0}, "on_each_pair's_order": {"agree": 1, "disagree": 0}, "mean_difference": 0.2, "mean_absolute_difference_as_percent_of_the_mean_size": 19.7, "mean_absolute_difference_in_changes_between_members_as_percent_of_their_mean_size": 280.0}}}, {"quantity": "the saddle's energy from the gas, in eV", "methods_and_checks": ["Plane-wave PAW DFT on slabs in the DFT code, with no zero-point terms. A learned potential proposed the structures, r²SCAN+rVV10 converged them, and any other method is a single point on those. Where 17 saddles from the same search were set against experiments, mostly for small molecules on silicon and metals, r²SCAN+rVV10's energy from the gas was off by 0.38 eV on average (70% of their mean size), and too low in 16. Against seven measured activation energies of eliminations from silanes, halodisilanes and germanes in the gas, r²SCAN+rVV10 with zero-point terms was off by 0.18 eV on average (8%), and missed our mark on the changes between like reactions (0.28 eV off, or about 100% of their mean size). On those molecules ωB97M-V (7%) and CCSD(T) (5%) met our marks. The highest step of one atom's removal didn't predict the measured activation energies of eight whole etches of Si and SiO₂, and missed our mark. Three of those, all by halogens or their atoms, had a stage for which no path to a stable product was found, and the other five were off by 0.8 eV on average (about 80%). RPBE has no dispersion term, so can put a state that dispersion binds, as it does a large adsorbed molecule, far too high. The methods' agreement is therefore also counted without it. A value “on a cluster” is a hybrid's on the slab, corrected to the named method on a cluster that is cut from it, and so isn't independent of that hybrid's."], "members": [{"member": "HCl", "note": "Its own record lists a doubt.", "r²SCAN+rVV10": 0.51, "CCSD(T) on a cluster": 0.64, "HSE06-D3(BJ)": 0.56, "rev-vdW-DF2": 0.61, "RPBE": 1.16, "ωB97M-V": 0.53}, {"member": "HF", "note": "Its own record lists a doubt.", "r²SCAN+rVV10": 0.21, "CCSD(T) on a cluster": 0.49, "HSE06-D3(BJ)": 0.37, "rev-vdW-DF2": 0.25, "RPBE": 0.65, "ωB97M-V": 0.35}], "agreement": {"margin": 0.03, "all methods but CCSD(T) on a cluster and RPBE": {"on_each_member's_sign": {"agree": 2, "disagree": 0}, "on_each_pair's_order": {"agree": 1, "disagree": 0}}, "all methods": {"on_each_member's_sign": {"agree": 2, "disagree": 0}, "on_each_pair's_order": {"agree": 1, "disagree": 0}}, "HSE06-D3(BJ) against r²SCAN+rVV10": {"on_each_member's_sign": {"agree": 2, "disagree": 0}, "on_each_pair's_order": {"agree": 1, "disagree": 0}, "mean_difference": 0.105, "mean_absolute_difference_as_percent_of_the_mean_size": 29.2, "mean_absolute_difference_in_changes_between_members_as_percent_of_their_mean_size": 36.7}, "rev-vdW-DF2 against r²SCAN+rVV10": {"on_each_member's_sign": {"agree": 2, "disagree": 0}, "on_each_pair's_order": {"agree": 1, "disagree": 0}, "mean_difference": 0.07, "mean_absolute_difference_as_percent_of_the_mean_size": 19.4, "mean_absolute_difference_in_changes_between_members_as_percent_of_their_mean_size": 20.0}, "ωB97M-V against r²SCAN+rVV10": {"on_each_member's_sign": {"agree": 2, "disagree": 0}, "on_each_pair's_order": {"agree": 1, "disagree": 0}, "mean_difference": 0.08, "mean_absolute_difference_as_percent_of_the_mean_size": 22.2, "mean_absolute_difference_in_changes_between_members_as_percent_of_their_mean_size": 40.0}, "CCSD(T) on a cluster against r²SCAN+rVV10": {"on_each_member's_sign": {"agree": 2, "disagree": 0}, "on_each_pair's_order": {"agree": 1, "disagree": 0}, "mean_difference": 0.205, "mean_absolute_difference_as_percent_of_the_mean_size": 56.9, "mean_absolute_difference_in_changes_between_members_as_percent_of_their_mean_size": 50.0}, "RPBE against r²SCAN+rVV10": {"on_each_member's_sign": {"agree": 2, "disagree": 0}, "on_each_pair's_order": {"agree": 1, "disagree": 0}, "mean_difference": 0.545, "mean_absolute_difference_as_percent_of_the_mean_size": 151.4, "mean_absolute_difference_in_changes_between_members_as_percent_of_their_mean_size": 70.0}}}, {"quantity": "the adsorption energy, in eV", "methods_and_checks": ["Plane-wave PAW DFT on slabs in the DFT code, with no zero-point terms. A learned potential proposed the structures, r²SCAN+rVV10 converged them, and any other method is a single point on those. Where 17 saddles from the same search were set against experiments, mostly for small molecules on silicon and metals, r²SCAN+rVV10's energy from the gas was off by 0.38 eV on average (70% of their mean size), and too low in 16. Against seven measured activation energies of eliminations from silanes, halodisilanes and germanes in the gas, r²SCAN+rVV10 with zero-point terms was off by 0.18 eV on average (8%), and missed our mark on the changes between like reactions (0.28 eV off, or about 100% of their mean size). On those molecules ωB97M-V (7%) and CCSD(T) (5%) met our marks. The highest step of one atom's removal didn't predict the measured activation energies of eight whole etches of Si and SiO₂, and missed our mark. Three of those, all by halogens or their atoms, had a stage for which no path to a stable product was found, and the other five were off by 0.8 eV on average (about 80%). RPBE has no dispersion term, so can put a state that dispersion binds, as it does a large adsorbed molecule, far too high. The methods' agreement is therefore also counted without it. A value “on a cluster” is a hybrid's on the slab, corrected to the named method on a cluster that is cut from it, and so isn't independent of that hybrid's."], "members": [{"member": "HCl", "note": "Its own record lists a doubt.", "r²SCAN+rVV10": -0.53, "CCSD(T) on a cluster": -0.43, "HSE06-D3(BJ)": -0.55, "rev-vdW-DF2": -0.51, "RPBE": -0.15, "ωB97M-V": -0.44}, {"member": "HF", "note": "Its own record lists a doubt.", "r²SCAN+rVV10": -0.78, "CCSD(T) on a cluster": -0.69, "HSE06-D3(BJ)": -0.74, "rev-vdW-DF2": -0.74, "RPBE": -0.47, "ωB97M-V": -0.7}], "agreement": {"margin": 0.03, "all methods but CCSD(T) on a cluster and RPBE": {"on_each_member's_sign": {"agree": 2, "disagree": 0}, "on_each_pair's_order": {"agree": 1, "disagree": 0}}, "all methods": {"on_each_member's_sign": {"agree": 2, "disagree": 0}, "on_each_pair's_order": {"agree": 1, "disagree": 0}}, "HSE06-D3(BJ) against r²SCAN+rVV10": {"on_each_member's_sign": {"agree": 2, "disagree": 0}, "on_each_pair's_order": {"agree": 1, "disagree": 0}, "mean_difference": 0.01, "mean_absolute_difference_as_percent_of_the_mean_size": 4.6, "mean_absolute_difference_in_changes_between_members_as_percent_of_their_mean_size": 24.0}, "rev-vdW-DF2 against r²SCAN+rVV10": {"on_each_member's_sign": {"agree": 2, "disagree": 0}, "on_each_pair's_order": {"agree": 1, "disagree": 0}, "mean_difference": 0.03, "mean_absolute_difference_as_percent_of_the_mean_size": 4.6, "mean_absolute_difference_in_changes_between_members_as_percent_of_their_mean_size": 8.0}, "ωB97M-V against r²SCAN+rVV10": {"on_each_member's_sign": {"agree": 2, "disagree": 0}, "on_each_pair's_order": {"agree": 1, "disagree": 0}, "mean_difference": 0.085, "mean_absolute_difference_as_percent_of_the_mean_size": 13.0, "mean_absolute_difference_in_changes_between_members_as_percent_of_their_mean_size": 4.0}, "CCSD(T) on a cluster against r²SCAN+rVV10": {"on_each_member's_sign": {"agree": 2, "disagree": 0}, "on_each_pair's_order": {"agree": 1, "disagree": 0}, "mean_difference": 0.095, "mean_absolute_difference_as_percent_of_the_mean_size": 14.5, "mean_absolute_difference_in_changes_between_members_as_percent_of_their_mean_size": 4.0}, "RPBE against r²SCAN+rVV10": {"on_each_member's_sign": {"agree": 2, "disagree": 0}, "on_each_pair's_order": {"agree": 1, "disagree": 0}, "mean_difference": 0.345, "mean_absolute_difference_as_percent_of_the_mean_size": 52.7, "mean_absolute_difference_in_changes_between_members_as_percent_of_their_mean_size": 28.0}}}, {"quantity": "the reaction energy, in eV", "methods_and_checks": ["Plane-wave PAW DFT on slabs in the DFT code, with no zero-point terms. A learned potential proposed the structures, r²SCAN+rVV10 converged them, and any other method is a single point on those. Where 17 saddles from the same search were set against experiments, mostly for small molecules on silicon and metals, r²SCAN+rVV10's energy from the gas was off by 0.38 eV on average (70% of their mean size), and too low in 16. Against seven measured activation energies of eliminations from silanes, halodisilanes and germanes in the gas, r²SCAN+rVV10 with zero-point terms was off by 0.18 eV on average (8%), and missed our mark on the changes between like reactions (0.28 eV off, or about 100% of their mean size). On those molecules ωB97M-V (7%) and CCSD(T) (5%) met our marks. The highest step of one atom's removal didn't predict the measured activation energies of eight whole etches of Si and SiO₂, and missed our mark. Three of those, all by halogens or their atoms, had a stage for which no path to a stable product was found, and the other five were off by 0.8 eV on average (about 80%). RPBE has no dispersion term, so can put a state that dispersion binds, as it does a large adsorbed molecule, far too high. The methods' agreement is therefore also counted without it. A value “on a cluster” is a hybrid's on the slab, corrected to the named method on a cluster that is cut from it, and so isn't independent of that hybrid's."], "members": [{"member": "HCl", "note": "Its own record lists a doubt.", "r²SCAN+rVV10": 0.34, "CCSD(T) on a cluster": 0.36, "HSE06-D3(BJ)": 0.3, "rev-vdW-DF2": 0.34, "RPBE": 0.34, "ωB97M-V": 0.32}, {"member": "HF", "note": "Its own record lists a doubt. It's to the lowest product found. The path's own is -0.25 eV in r²SCAN+rVV10.", "r²SCAN+rVV10": -0.31, "CCSD(T) on a cluster": -0.3, "HSE06-D3(BJ)": -0.27, "rev-vdW-DF2": -0.27, "RPBE": -0.41, "ωB97M-V": -0.29}], "agreement": {"margin": 0.03, "all methods but CCSD(T) on a cluster and RPBE": {"on_each_member's_sign": {"agree": 2, "disagree": 0}, "on_each_pair's_order": {"agree": 1, "disagree": 0}}, "all methods": {"on_each_member's_sign": {"agree": 2, "disagree": 0}, "on_each_pair's_order": {"agree": 1, "disagree": 0}}, "HSE06-D3(BJ) against r²SCAN+rVV10": {"on_each_member's_sign": {"agree": 2, "disagree": 0}, "on_each_pair's_order": {"agree": 1, "disagree": 0}, "mean_difference": 0.0, "mean_absolute_difference_as_percent_of_the_mean_size": 12.3, "mean_absolute_difference_in_changes_between_members_as_percent_of_their_mean_size": 12.3}, "rev-vdW-DF2 against r²SCAN+rVV10": {"on_each_member's_sign": {"agree": 2, "disagree": 0}, "on_each_pair's_order": {"agree": 1, "disagree": 0}, "mean_difference": 0.02, "mean_absolute_difference_as_percent_of_the_mean_size": 6.2, "mean_absolute_difference_in_changes_between_members_as_percent_of_their_mean_size": 6.2}, "ωB97M-V against r²SCAN+rVV10": {"on_each_member's_sign": {"agree": 2, "disagree": 0}, "on_each_pair's_order": {"agree": 1, "disagree": 0}, "mean_difference": 0.0, "mean_absolute_difference_as_percent_of_the_mean_size": 6.2, "mean_absolute_difference_in_changes_between_members_as_percent_of_their_mean_size": 6.2}, "CCSD(T) on a cluster against r²SCAN+rVV10": {"on_each_member's_sign": {"agree": 2, "disagree": 0}, "on_each_pair's_order": {"agree": 1, "disagree": 0}, "mean_difference": 0.015, "mean_absolute_difference_as_percent_of_the_mean_size": 4.6, "mean_absolute_difference_in_changes_between_members_as_percent_of_their_mean_size": 1.5}, "RPBE against r²SCAN+rVV10": {"on_each_member's_sign": {"agree": 2, "disagree": 0}, "on_each_pair's_order": {"agree": 1, "disagree": 0}, "mean_difference": -0.05, "mean_absolute_difference_as_percent_of_the_mean_size": 15.4, "mean_absolute_difference_in_changes_between_members_as_percent_of_their_mean_size": 15.4}}}]}